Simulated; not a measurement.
{"formula": "Tc", "space_group": "P6_3/mmc", "property": "relaxed structure and ground state", "method": {"name": "BLYP", "program": "dft", "in_general": "The crystal is relaxed with density functional theory in a plane-wave PAW code, using BLYP, a GGA functional, with spin. DFT starts from a learned potential's guess (PET-MAD or PET-OMat) where that lies near the starting structure, and from the starting structure too where the guess goes far. A few collinear magnetic orders are tried wherever a moment survives, and the relaxation keeps the starting symmetry unless such an order lowers it. All this is at 0 K, for perfectly ordered crystals, without zero-point energy, spin–orbit coupling, a Hubbard U or long-range dispersion forces."}, "notes": ["Technetium has no stable isotope, so this crystal is radioactive."], "structure": {"cell": {"a": 2.795, "c": 4.454}, "sites": [["Tc", "2c", "1/3", "2/3", 0.25]], "relaxed_in": "BLYP", "starting_structure": "a measured one from the Crystallography Open Database", "before_relaxation": {"space_group": "P6_3/mmc", "cell": {"a": 2.74, "c": 4.398}, "sites": [["Tc", "2c", "1/3", "2/3", 0.25]]}}, "values": {"volume_Å3_per_atom": 15.06, "density_g_per_cm3": 10.79, "formation_energy_eV_per_atom": 0.0, "band_gap_eV": 0.0, "magnetic_order": "none"}, "measured": ["Measured at an unlisted temperature: a = 2.740 Å and c = 4.398 Å (Trzebiatowski and Rudzinski, Journal of the Less-Common Metals 6, 244, 1964; COD 1541062). The relaxed volume is 5.4% larger."], "notes_on_the_results": {"notes": ["Relaxed Tc: space group P6_3/mmc, 2 atoms in the primitive cell, 15.06 Å³ per atom, 10.79 g/cm³", "Neighbours: Tc has 12 Tc (6 at 2.75 and 6 at 2.79 Å) [anticuboctahedron].", "Formation energy: 0.000 eV per atom, from hcp Tc (space group P6_3/mmc).", "Magnetism: no moments. No lower state came from starting with parallel or opposed spins.", "Band gap (BLYP): none, so it is a metal. The density of states at the Fermi level, averaged over about 0.1 eV, is 1.03 per eV per atom."]}, "run_times": {"this_calculation": ["BLYP single point, 7 runs: from 1 s (2 atoms, 384 k-points, spin-polarised) to 8 s (4 atoms, 1,280 k-points, spin-polarised, light settings) on 4 vCPUs (AMD EPYC), summing to 29 s.", "BLYP relaxation, 2 runs (2 atoms): 12 s (8,640 k-points, 5 steps) and 14 s (3,888 k-points, 8 steps) on 4 vCPUs (AMD EPYC).", "BLYP single point with band energies (2 atoms, 1,764 k-points, bands at 472 k-points): 5 s on 4 vCPUs (Intel Xeon).", "Together these used 4.0 vCPU-minutes."]}}